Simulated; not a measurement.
{"formula": "SrSnO3", "space_group": "I4/mcm", "property": "point defect", "of": {"defect": "Sb on Sn's site"}, "method": {"name": "HSE06 supercell at one k-point, with the atoms held where r²SCAN left them after a search in PBEsol, and corrected for its size", "program": "VASP 6.6.1, with our DFT code for the band gap and the permittivities, and pydefect 0.10.1 for the correction", "known_error": "Twenty donors' levels were 0.13 eV from measured ones on average, but the eight deeper than 0.1 eV were 0.3 off and the worst 1.2."}, "notes": ["Charges from +1 to −1 were calculated, in a supercell of 60 atoms whose images lie 9.9 Å apart. There, at one mean-value k-point, away from Γ, VASP relaxed nine defect structures with PBEsol, and then, with r²SCAN, the best at each charge that the defect held. A relaxation stops, often at its first step in the second functional, once it is predicted to gain under 4 meV more in the first or 8 meV in the second, and that gain is counted. One that runs out of steps may have up to 50 meV left. The size correction (after Kumagai and Oba) uses a static permittivity of 15.2 to 18.8 by axis.", "Only the nearest neighbours are listed, so longer bonds may be left out.", "The remaining notes are on the crystal's structure and ground state.", "A real form can lie above another if it is made at high pressure or temperature. DFT can also misrank two forms, as r²SCAN puts rutile above anatase, and hcp Co above bcc.", "The gap in r²SCAN is typically 20 to 30% too narrow, by our tests."], "caution": "Some of these results are doubtful; see the notes after them.", "values": {"host_band_gap_eV": 3.48, "stable_charges": [1, 0], "transition_levels": [{"charges": "+1/0", "above_valence_band_eV": 3.47, "below_conduction_band_eV": 0.01, "kind": "shallow donor"}]}, "structure": {"cell": {"a": 5.675, "c": 8.225}, "sites": [["Sr", "4b", 0, 0.5, 0.25], ["Sn", "4c", 0, 0, 0], ["O", "4a", 0, 0, 0.25], ["O", "8h", 0.1979, 0.6979, 0]], "relaxed_in": "r²SCAN", "starting_structure": "a calculated one from the Materials Project"}, "ground_state": {"method": "r²SCAN", "program": "our DFT code", "energy_above_hull_meV_per_atom": 7, "magnetic_order": "none"}, "notes_on_the_results": {"notes": ["VASP then ran HSE06 on two of the defect's structures and on the perfect cell, with the atoms held. Those are the states that were stable in r²SCAN or might become so, and the hybrid hasn't tested any other charge. The valence-band top is the perfect cell's highest level, moved by r²SCAN's step from its k-point to the true top, and the gap of 3.5 eV is HSE06's by our DFT code. These values leave out spin–orbit coupling, which hardly changes the ground state's gap.", "As the Fermi level rises through the gap, the defect's charge goes from +1 to 0. (+1/0) is shallow: no deeper state of its electron was found, and a hydrogen-like model with a calculated band mass of 0.31 free-electron masses binds it by roughly 0.014 eV. No negative state was found to be stable in the gap.", "Counting from the valence-band top, the study from r²SCAN's energies, in the same gap, has (+1/0) shallow, about 0.014 eV from the conduction-band bottom by a hydrogen-like model.", "At a charge of +1, it has 6 O at 1.99 Å, where Sn had 6 O at 2.05 Å.", "At a charge of −1 the extra electrons spread widely from each of the search's usual starting structures that settled in PBEsol, whose conduction band lies too low. So four distorted starting structures were relaxed again at a k-point where that band lies 1.05 eV higher. The lowest structure that kept those electrons localised was relaxed in r²SCAN at the usual k-point, and kept them there too.", "A shallow level's depth isn't the hybrid's own, since the model takes its mass and permittivity from the study in r²SCAN. HSE06 often makes so wide a gap too narrow, by a few tenths of an eV or, in the widest, by over 2 eV, so levels may lie further from one edge or both than is given, and one just inside the true gap may be missed.", "The remaining notes are on the crystal's structure and ground state.", "The crystal lies 7 meV per atom above another structure of this formula, a measured one (COD 9014162) in space group Pnma."]}, "run_times": {"this_property": ["Our DFT code, HSE06 single point with band energies (10 atoms, 75 k-points, bands at 3 k-points): 27 s on 16 vCPUs (AMD EPYC).", "Our DFT code, r²SCAN single point with band energies (10 atoms, 5×5×5 k-mesh, bands at 4 k-points): 6 s on 4 vCPUs (AMD EPYC).", "Our DFT code, r²SCAN DFPT Γ-point phonons, permittivity and Born charges with their ground state (10 atoms, 5×5×5 k-mesh, further k-points of its own for the field's response): 19 s on 16 vCPUs (AMD EPYC).", "pydefect, finite-size charge corrections, 10 runs: 2 to 3 s each on 4 vCPUs, summing to 25 s.", "Its runs, timed or not, include those on the perfect crystal, and the semilocal search for the defect's structures."]}}